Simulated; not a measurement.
{"formula": "K3La2InS6", "space_group": "C2/m", "property": "band gap", "method": {"name": "HSE06, without phonons or spin–orbit coupling, but for the values that name the coupling", "program": "dft", "known_error": "In our tests on 150 semiconductors to which it gave 1 to 4 eV, HSE06 missed the measured gap by 0.3 eV on average, and was up to about 1 eV too narrow in ionic ones."}, "notes": ["HSE06's band edges were sought on its k-mesh, at points where the ground state's bands lie at or near their edges, and where its own levels pointed to a narrower gap. So a place that symmetry doesn't fix is usually taken from those bands, and is only rough.", "Coordinates of k are in the reciprocal axes of the conventional cell."], "structure": {"cell": {"a": 7.163, "b": 12.418, "c": 7.691, "beta": 108.17}, "sites": [["K", "2a", 0, 0, 0], ["K", "4g", 0, 0.332, 0], ["La", "4h", 0, 0.1666, 0.5], ["In", "2d", 0, 0.5, 0.5], ["S", "4i", 0.2561, 0, 0.7078], ["S", "8j", 0.2266, 0.3429, 0.7086]], "relaxed_in": "r²SCAN+rVV10", "starting_structure": "a calculated one from the Alexandria database"}, "values": {"band_gap_eV": 2.94, "gap_type": "indirect", "valence_top_at": "Γ", "conduction_bottom_at": "near k = (0.33, 1, −0.4)", "least_direct_gap_eV": 3.07, "least_direct_gap_at": "Γ", "band_gap_with_spin_orbit_eV": 2.9}, "ground_state": {"method": "r²SCAN+rVV10", "program": "dft", "energy_above_hull_meV_per_atom": 48, "band_gap_eV": 2.39, "magnetic_order": "none"}, "notes_on_the_results": {"notes": ["The gap with spin–orbit coupling is HSE06's, less the 0.04 eV that the coupling takes from the gap in r²SCAN on this structure."]}, "run_times": {"this_property": ["HSE06 single point with band energies (12 atoms, 30 k-points, bands at 6 k-points): 12 s on 16 vCPUs (AMD EPYC).", "r²SCAN single point, 2 runs (12 atoms): 10 s (30 k-points) and 24 s (120 k-points) on 4 vCPUs (Intel Xeon).", "r²SCAN single point with band energies (12 atoms, 30 k-points, bands at 77 k-points): 11 s on 16 vCPUs (Intel Xeon).", "r²SCAN single point with band energies (12 atoms, 30 k-points, bands at 15 k-points): 14 s on 4 vCPUs (Intel Xeon).", "r²SCAN+SOC single point with band energies (12 atoms, 30 k-points, with a search for the band edges over many further k-points): 23 s on 16 vCPUs (Intel Xeon).", "Together these used 15 vCPU-minutes.", "Of these, the runs added for a study of the band edges with spin–orbit coupling (methods run: r²SCAN, r²SCAN+SOC) used 12 vCPU-minutes.", "A calculation may also rest on runs that weren't added for it."]}}